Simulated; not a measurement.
{"formula": "AgSbTe", "space_group": "C2/m", "property": "Mössbauer parameters", "of": {"nucleus": "121Sb"}, "method": {"name": "r²SCAN+rVV10", "program": "dft", "known_error": "In our tests its isomer shifts missed 16 measured ones by 0.5 mm/s on average, and its quadrupole couplings missed 83 measured ones of various elements, three of them Sb's, by 10% in the median."}, "notes": ["The parameters are for atoms at rest. Velocities are for the γ ray of 37.13 keV. The coupling is eQVzz, for the ground level's tabulated quadrupole moment Q of −543 mb (Stone, IAEA, INDC(NDS)-0833, 2021).", "The isomer shift is against InSb, from the density at the nucleus by a straight line that is fitted to the measured shifts of 16 sites. In our tests that line put InSb itself at +0.47 mm/s, and not at zero. How well it ranks similar crystals hasn't been tested.", "Spin–orbit coupling is left out, which can move the gradients at and beside Sb and Te. In our tests it moved some heavy elements' by next to nothing, and Bi's in Bi₂Se₃ by over half.", "Where the asymmetry is near 1, the signs and Vzz's axis say little."], "values": {"sites": {"Sb": {"isomer_shift_mm_per_s": -3.31, "quadrupole_coupling_mm_per_s": 6.45, "Vzz_1e21_V_per_m2": 14.7, "asymmetry": 0.98}}}, "structure": {"cell": {"a": 7.79, "b": 4.579, "c": 9.373, "beta": 89.98}, "sites": [["Ag", "4i", 0.1852, 0, 0.0618], ["Sb", "4i", 0.1776, 0, 0.5801], ["Te", "4i", 0.4301, 0, 0.8048]], "relaxed_in": "r²SCAN+rVV10", "starting_structure": "a calculated one from the Alexandria database"}, "ground_state": {"method": "r²SCAN+rVV10", "program": "dft", "energy_above_hull_meV_per_atom": 50, "magnetic_order": "none"}, "notes_on_the_results": {"notes": ["At Sb the asymmetry is so near 1 that the quadrupole coupling and Vzz have no sign.", "By Löwdin's projections, Sb's valence shell holds 1.82 s and 3.08 p electrons, of which the p orbital along the axis of Vzz holds 1.14 electrons, and the two across it 0.97 each on average. These counts move charge from anions to cations, so they compare only between sites with like neighbours, and to about 0.03 electron. In our tests an imbalance of under 0.2 electron followed the gradient poorly. In a few test crystals an s electron was worth about −19 mm/s of shift, and a p electron +1."]}, "run_times": {"this_property": ["r²SCAN+rVV10 single point with electric field gradients, 2 runs (6 atoms): 15 s (1,080 k-points) and 26 s (2,527 k-points) on 16 vCPUs (AMD EPYC).", "r²SCAN+rVV10 single point (6 atoms, 512 k-points): 13 s on 16 vCPUs (AMD EPYC).", "Together these used 14 vCPU-minutes."]}}